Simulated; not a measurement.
{"formula": "LaFe4Si", "space_group": "Cmmm", "property": "electric field gradients and quadrupole couplings", "method": {"name": "r²SCAN", "program": "dft", "known_error": "In our tests on 74 crystals, none a known magnet or with a U, 83 quadrupole couplings lay typically 10% from the measured ones, but small ones can be far off, and in four salts with nearly degenerate d orbitals Fe's Mössbauer splittings were mostly 1.6 to 3 times too large."}, "notes": ["The gradients are for atoms at rest. Vzz is the tensor's principal value of largest size. A coupling is the size of eQVzz/h, for the isotope's tabulated quadrupole moment Q (Stone, IAEA, INDC(NDS)-0833, 2021). A site's number counts its element's sites in the structure's order.", "The gradients are those of the magnetic state, whose order, uneven filling of the orbitals or slight distortion can give a site a gradient or an asymmetry that the structure's symmetry forbids. Where it makes a site's atoms differ, the largest is given. An NQR line leaves out the hyperfine field of that order, which would split it.", "The remaining notes are on the crystal's structure and ground state.", "r²SCAN puts the magnetic metals Cr, Fe and Co too low in energy beside many of their compounds, so one that has been made can seem unstable, most of all where that element is among its competing phases.", "r²SCAN can give a metal moments that are too large, or that the real one lacks, and can choose the wrong order."], "caution": "Some of these results are doubtful; see the notes after them.", "structure": {"cell": {"a": 5.167, "b": 8.967, "c": 4.027}, "sites": [["La", "2a", 0, 0, 0], ["Fe", "4f", 0.25, 0.25, 0.5], ["Fe", "4i", 0, 0.3292, 0], ["Si", "2c", 0.5, 0, 0.5]], "relaxed_in": "r²SCAN", "starting_structure": "a guess, made by putting other elements into another crystal's structure, and relaxing or resizing it with learned potentials"}, "values": {"sites": {"La": {"Vzz_1e21_V_per_m2": -7.52, "asymmetry": 0.86, "Vzz_axis": "along b (towards a neighbouring Fe)", "isotope": "139La", "quadrupole_coupling_size_MHz": 37.5, "highest_NQR_line_MHz": 7.4}, "Fe1": {"Vzz_1e21_V_per_m2": 7.16, "asymmetry": 0.05}, "Fe2": {"Vzz_1e21_V_per_m2": -8.33, "asymmetry": 0.21}, "Si": {"Vzz_1e21_V_per_m2": -1.41, "asymmetry": 0.22}}}, "ground_state": {"method": "r²SCAN", "program": "dft", "energy_above_hull_meV_per_atom": 144, "magnetic_order": "antiferromagnetic"}, "notes_on_the_results": {"notes": ["At Fe1, Fe2 and Si, a coarser mesh of k-points may change the gradient by up to a quarter, or by 0.04 × 10²¹ V/m² where it is small.", "Where the asymmetry is near 1, Vzz's sign and axis say little."]}, "run_times": {"this_property": ["r²SCAN single point with electric field gradients, 2 runs (12 atoms, spin-polarised): 22 s (448 k-points) and 40 s (990 k-points) on 16 vCPUs (AMD EPYC)."]}}